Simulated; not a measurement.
{"formula": "Ba2BiInSe5", "space_group": "Cmc2_1", "property": "infrared spectrum", "method": {"name": "r²SCAN+rVV10, from the harmonic vibrations at Γ and the Born charges, with the response to a field in r²SCAN", "program": "dft", "known_error": "In our tests of r²SCAN on 200 measured infrared and Raman lines of 41 crystals, half of the frequencies were within 1.6% and nine in ten within 7%, soft ones worst, but no intensity was compared with a measurement."}, "notes": ["By symmetry, the optical modes are 9A2, seen in Raman spectra alone; and 17A1 + 8B1 + 17B2, seen in both Raman and infrared spectra.", "Only a few kinds of bond are examined in naming a mode's motion, so it may also stretch others.", "The lines are at their harmonic, transverse frequencies. Stability away from Γ wasn't calculated. Intensities are areas, averaged over directions and for a mole of the formula as it's written. A relative one has the largest as 100, and is null where symmetry forbids the line. Brackets give the direction of the field that is absorbed. Only the main shares of the kinetic energy are given.", "r²SCAN can greatly overstate the polar distortion of a salt of Pb or Bi, and the frequencies and the static permittivity may then be well off.", "The values leave out spin–orbit coupling."], "caution": "The crystal's structure or ground state is in some doubt; see the notes after the results.", "structure": {"cell": {"a": 4.325, "b": 19.093, "c": 13.23}, "sites": [["Ba", "4a", 0, 0.1134, 0], ["Ba", "4a", 0, 0.129, 0.3735], ["Bi", "4a", 0, 0.2163, 0.6632], ["In", "4a", 0, 0.442, 0.2438], ["Se", "4a", 0, 0.045, 0.6322], ["Se", "4a", 0, 0.2847, 0.0177], ["Se", "4a", 0, 0.3125, 0.32], ["Se", "4a", 0, 0.3585, 0.6843], ["Se", "4a", 0, 0.4957, 0.914]], "relaxed_in": "r²SCAN+rVV10", "starting_structure": "a measured one from the Crystallography Open Database"}, "values": {"infrared_active_lines": 42, "strongest_line_cm-1": 72, "its_intensity_km_per_mol": 344, "total_intensity_km_per_mol": 2141, "highest_polar_longitudinal_frequency_cm-1": 238, "lines": [{"frequency_cm-1": 31, "symmetry": "A1 (∥ c)", "relative_intensity": 2, "raman_active": true, "kinetic_energy": "Se 44%, Bi 29%"}, {"frequency_cm-1": 36, "symmetry": "A2", "relative_intensity": null, "raman_active": true, "kinetic_energy": "Bi 76%"}, {"frequency_cm-1": 42, "symmetry": "A1 (∥ c)", "relative_intensity": 0, "raman_active": true, "kinetic_energy": "Ba 50%, Se 31%, In 16%"}, {"frequency_cm-1": 42, "symmetry": "B2 (∥ b)", "relative_intensity": 0, "raman_active": true, "kinetic_energy": "Bi 36%, Ba 35%, Se 27%"}, {"frequency_cm-1": 48, "symmetry": "B1 (∥ a)", "relative_intensity": 39, "raman_active": true, "kinetic_energy": "Bi 75%"}, {"frequency_cm-1": 54, "symmetry": "A2", "relative_intensity": null, "raman_active": true, "kinetic_energy": "Ba 37%, Se 30%, In 29%"}, {"frequency_cm-1": 55, "symmetry": "A1 (∥ c)", "relative_intensity": 3, "raman_active": true, "kinetic_energy": "Se 38%, In 26%, Ba 20%"}, {"frequency_cm-1": 56, "symmetry": "B1 (∥ a)", "relative_intensity": 0, "raman_active": true, "kinetic_energy": "In 47%, Se 34%, Ba 19%"}, {"frequency_cm-1": 56, "symmetry": "B2 (∥ b)", "relative_intensity": 3, "raman_active": true, "kinetic_energy": "Se 52%, In 32%"}, {"frequency_cm-1": 58, "symmetry": "A2", "relative_intensity": null, "raman_active": true, "kinetic_energy": "Ba 44%, Se 35%"}, {"frequency_cm-1": 60, "symmetry": "B2 (∥ b)", "relative_intensity": 0, "raman_active": true, "kinetic_energy": "Ba 55%, Se 24%, Bi 19%"}, {"frequency_cm-1": 61, "symmetry": "A2", "relative_intensity": null, "raman_active": true, "kinetic_energy": "Ba 57%, Se 27%"}, {"frequency_cm-1": 65, "symmetry": "A1 (∥ c)", "relative_intensity": 13, "raman_active": true, "kinetic_energy": "Se 51%, Ba 30%, Bi 15%"}, {"frequency_cm-1": 68, "symmetry": "A1 (∥ c)", "relative_intensity": 3, "raman_active": true, "kinetic_energy": "Ba 36%, Bi 28%, Se 23%"}, {"frequency_cm-1": 71, "symmetry": "B2 (∥ b)", "relative_intensity": 4, "raman_active": true, "kinetic_energy": "Se 31%, In 29%, Bi 26%"}, {"frequency_cm-1": 71, "symmetry": "B2 (∥ b)", "relative_intensity": 7, "raman_active": true, "kinetic_energy": "Se 38%, Ba 34%, In 25%"}, {"frequency_cm-1": 72, "symmetry": "B1 (∥ a)", "relative_intensity": 100, "raman_active": true, "kinetic_energy": "Se 86%"}, {"frequency_cm-1": 78, "symmetry": "B1 (∥ a)", "relative_intensity": 2, "raman_active": true, "kinetic_energy": "Ba 91%"}, {"frequency_cm-1": 78, "symmetry": "B2 (∥ b)", "relative_intensity": 11, "raman_active": true, "kinetic_energy": "Ba 47%, Se 31%, Bi 21%"}, {"frequency_cm-1": 85, "symmetry": "A2", "relative_intensity": null, "raman_active": true, "kinetic_energy": "Se 87%"}, {"frequency_cm-1": 87, "symmetry": "A1 (∥ c)", "relative_intensity": 6, "raman_active": true, "kinetic_energy": "Se 63%, Ba 25%"}, {"frequency_cm-1": 92, "symmetry": "A1 (∥ c)", "relative_intensity": 2, "raman_active": true, "kinetic_energy": "Ba 70%, Se 17%"}, {"frequency_cm-1": 95, "symmetry": "B2 (∥ b)", "relative_intensity": 13, "raman_active": true, "kinetic_energy": "Se 49%, Ba 41%"}, {"frequency_cm-1": 105, "symmetry": "A1 (∥ c)", "relative_intensity": 3, "raman_active": true, "kinetic_energy": "Ba 56%, Se 33%"}, {"frequency_cm-1": 105, "symmetry": "B1 (∥ a)", "relative_intensity": 0, "raman_active": true, "kinetic_energy": "Se 98%"}, {"frequency_cm-1": 107, "symmetry": "B2 (∥ b)", "relative_intensity": 9, "raman_active": true, "kinetic_energy": "Ba 51%, Se 41%"}, {"frequency_cm-1": 114, "symmetry": "A2", "relative_intensity": null, "raman_active": true, "kinetic_energy": "Se 75%, Ba 25%"}, {"frequency_cm-1": 115, "symmetry": "B2 (∥ b)", "relative_intensity": 6, "raman_active": true, "kinetic_energy": "Se 73%, Ba 25%"}, {"frequency_cm-1": 116, "symmetry": "A1 (∥ c)", "relative_intensity": 2, "raman_active": true, "kinetic_energy": "Se 68%, Ba 18%"}, {"frequency_cm-1": 117, "symmetry": "A2", "relative_intensity": null, "raman_active": true, "kinetic_energy": "Se 77%, Ba 23%"}, {"frequency_cm-1": 121, "symmetry": "B2 (∥ b)", "relative_intensity": 25, "raman_active": true, "kinetic_energy": "Se 71%, Ba 16%"}, {"frequency_cm-1": 123, "symmetry": "B1 (∥ a)", "relative_intensity": 65, "raman_active": true, "kinetic_energy": "Se 66%, Ba 34%"}, {"frequency_cm-1": 125, "symmetry": "A1 (∥ c)", "relative_intensity": 43, "raman_active": true, "kinetic_energy": "Se 56%, Bi 24%, Ba 19%"}, {"frequency_cm-1": 132, "symmetry": "A1 (∥ c)", "relative_intensity": 29, "raman_active": true, "kinetic_energy": "Se 74%, Ba 25%"}, {"frequency_cm-1": 137, "symmetry": "A2", "relative_intensity": null, "raman_active": true, "kinetic_energy": "Se 92%"}, {"frequency_cm-1": 137, "symmetry": "B2 (∥ b)", "relative_intensity": 58, "raman_active": true, "kinetic_energy": "Se 74%, Ba 23%"}, {"frequency_cm-1": 138, "symmetry": "B1 (∥ a)", "relative_intensity": 28, "raman_active": true, "kinetic_energy": "Se 95%"}, {"frequency_cm-1": 145, "symmetry": "A1 (∥ c)", "relative_intensity": 4, "raman_active": true, "kinetic_energy": "Se 90%"}, {"frequency_cm-1": 149, "symmetry": "B2 (∥ b)", "relative_intensity": 2, "raman_active": true, "kinetic_energy": "Se 74%"}, {"frequency_cm-1": 153, "symmetry": "A1 (∥ c)", "relative_intensity": 9, "raman_active": true, "kinetic_energy": "Se 87%"}, {"frequency_cm-1": 160, "symmetry": "B2 (∥ b)", "relative_intensity": 1, "raman_active": true, "kinetic_energy": "Se 85%"}, {"frequency_cm-1": 166, "symmetry": "B2 (∥ b)", "relative_intensity": 7, "raman_active": true, "kinetic_energy": "Se 94%"}, {"frequency_cm-1": 169, "symmetry": "A1 (∥ c)", "relative_intensity": 2, "raman_active": true, "kinetic_energy": "Se 91%"}, {"frequency_cm-1": 173, "symmetry": "A1 (∥ c)", "relative_intensity": 0, "raman_active": true, "kinetic_energy": "Se 81%, Bi 15%"}, {"frequency_cm-1": 175, "symmetry": "B2 (∥ b)", "relative_intensity": 22, "raman_active": true, "kinetic_energy": "Se 81%, Bi 17%"}, {"frequency_cm-1": 185, "symmetry": "A1 (∥ c)", "relative_intensity": 4, "raman_active": true, "kinetic_energy": "Se 62%, In 33%", "motion": "stretches In–Se"}, {"frequency_cm-1": 185, "symmetry": "B2 (∥ b)", "relative_intensity": 18, "raman_active": true, "kinetic_energy": "Se 63%, In 25%", "motion": "stretches In–Se"}, {"frequency_cm-1": 190, "symmetry": "B1 (∥ a)", "relative_intensity": 42, "raman_active": true, "kinetic_energy": "Se 64%, In 36%", "motion": "stretches In–Se"}, {"frequency_cm-1": 190, "symmetry": "A2", "relative_intensity": null, "raman_active": true, "kinetic_energy": "Se 65%, In 35%", "motion": "stretches In–Se"}, {"frequency_cm-1": 224, "symmetry": "A1 (∥ c)", "relative_intensity": 31, "raman_active": true, "kinetic_energy": "Se 50%, In 49%", "motion": "stretches In–Se"}, {"frequency_cm-1": 237, "symmetry": "B2 (∥ b)", "relative_intensity": 3, "raman_active": true, "kinetic_energy": "Se 52%, In 47%", "motion": "stretches In–Se"}]}, "ground_state": {"method": "r²SCAN+rVV10", "program": "dft", "energy_above_hull_meV_per_atom": 0, "magnetic_order": "none"}, "notes_on_the_results": {"notes": ["The Born charges, as means over directions and each element's atoms, are 2.82 for Ba, 4.33 for Bi, 2.77 for In and −2.55 for Se. A line's dipole needn't follow from the mean Born charges, since their principal values run from 2.86 to 6.40 for Bi, from 2.12 to 3.17 for In and from −4.40 to −1.48 for Se.", "The remaining notes are on the crystal's structure and ground state.", "Spin–orbit coupling narrows the gap in r²SCAN+rVV10 little, if at all. In our tests on such compounds of Pb, Bi or Po, that gap was typically 20 to 30% narrower than HSE06's, which may itself be too wide."]}, "run_times": {"this_property": ["r²SCAN+rVV10 finite-difference Γ-point phonons with their ground state (18 atoms, 40 k-points): 3.3 min on 16 vCPUs (AMD EPYC).", "r²SCAN DFPT permittivity and Born charges with their ground state (18 atoms, 40 k-points, further k-points of its own for the field's response): 96 s on 16 vCPUs (AMD EPYC).", "Together these used 79 vCPU-minutes."]}}